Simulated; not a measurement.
{"formula": "Sb2Se3", "space_group": "Pnma", "property": "the electronic and static permittivities, Born charges and optical vibrations at Γ", "method": {"name": "the dielectric response, starting from the crystal as relaxed in RPBE", "program": "our DFT code", "run_in": "RPBE", "as_run": ["Our DFT code calculated the response to a field and the vibrations at Γ by perturbation theory in RPBE, for the relaxed crystal."], "by_quantity": ["birefringence: RPBE, of the electrons alone, at long wavelengths; in size", "refractive index: RPBE, of the electrons alone, at long wavelengths"], "in_general": "Perturbation theory gives the electronic permittivity and, except in most magnets, the Born charges. Where it can't take the ground state's functional, another stands in. Harmonic vibrations give the ions' part. Against measurements, r²SCAN's electronic permittivity was typically 5% off (HSE06's 2%), at worst 31% high or 66% low, and the top frequency 3%. Across 120 crystals, r²SCAN's static permittivity was typically 4% off below 20, and 21% above. Our DFT code gives the electrons' response and force constants. A repeat uses VASP. Our own scripts take slopes where runs give only forces or Berry phases, impose symmetry and sum rules, find the modes, and apply Gonze and Lee's formulas.", "caveats": ["In our tests r²SCAN's ε∞ was 7% above measurement in GaAs, but 29% in Cu₂O, whose band edge has d states."]}, "notes": ["Our DFT code calculated the response to a field and the vibrations at Γ by perturbation theory in RPBE, for the relaxed crystal."], "caution": "Some of these results are doubtful; see the notes after them.", "structure": {"cell": {"a": 17.142, "b": 4.072, "c": 11.322}, "sites": [["Sb", "4c", 0.0382, 0.25, 0.1567], ["Sb", "4c", 0.3977, 0.25, 0.96], ["Se", "4c", 0.0337, 0.25, 0.6401], ["Se", "4c", 0.1618, 0.25, 0.3124], ["Se", "4c", 0.3959, 0.25, 0.5322]], "relaxed_in": "RPBE", "starting_structure": "a measured one from the Crystallography Open Database"}, "values": {"electronic_permittivity": 9.09, "static_permittivity": 44.2, "refractive_index": 3.016, "birefringence": 1.738, "lowest_optical_vibration_at_Γ_in_cm⁻¹": -3, "highest_vibration_at_Γ_without_the_longitudinal_shift_in_cm⁻¹": 228, "highest_vibration_at_Γ_with_the_longitudinal_shift_in_cm⁻¹": 229}, "notes_on_the_results": {"notes": ["Electronic permittivity ε∞, with the ions held: 3.51 along a, 13.05 along b and 10.72 along c, with a mean of 9.09. Well below the gap and above the vibrations, the mean gives a refractive index of 3.016, and the birefringence is 1.738. In RPBE, whose gaps are usually too narrow, the least direct gap is only 1.06 eV, so the index and the figures that follow from it may be too large. In our tests r²SCAN's ε∞ was 7% above measurement in GaAs, but 29% in Cu₂O, whose band edge has d states.", "Born charges in e, as means over directions: Sb1 +4.03 (principal values +0.40, +5.34 and +6.33), Sb2 +3.44 (principal values +0.46, +3.62 and +6.24), Se1 −2.26 (principal values −3.39, −3.11 and −0.27), Se2 −2.63 (principal values −3.83, −3.65 and −0.40), Se3 −2.58 (principal values −4.36, −3.04 and −0.34).", "Static permittivity, with the ions free and the cell held: 4.08 along a, 56.3 along b and 72.1 along c, with a mean of 44.2. Of the 35.1 that the ions add to the mean, 14.5 comes from the vibration at 51 cm⁻¹ (kinetic energy 61% Sb and 39% Se) and 11.4 from that at 75 cm⁻¹ (62% Se and 38% Sb). No mean frequency of the polar vibrations is given, since the lowest vibration came out imaginary.", "Optical vibrations at Γ, without the longitudinal shift, run from 3i to 228 cm⁻¹, and number 57. The lowest one's kinetic energy is 51% Sb and 49% Se, and the highest one's 57% Se and 43% Sb. With the field that a long polar wave brings, the highest frequency in any direction is 229 cm⁻¹.", "The lowest frequency is too near zero to tell whether the crystal would distort, since for such a vibration a real one under 20 cm⁻¹ can't be told from an imaginary one.", "By site, the lowest vibration's kinetic energy is 25% Sb2, 25% Sb1, 16% Se3, 16% Se1 and 16% Se2."], "on_the_method": {"caveats": ["In RPBE, whose gaps are usually too narrow, the least direct gap is only 1.06 eV, so the index and the figures that follow from it may be too large.", "No mean frequency of the polar vibrations is given, since the lowest vibration came out imaginary.", "The lowest frequency is too near zero to tell whether the crystal would distort, since for such a vibration a real one under 20 cm⁻¹ can't be told from an imaginary one.", "Its layers, chains or molecules are all but unbound in this functional, so its volume probably depends on where the relaxation stopped."]}}, "run_times": {"this_calculation": ["Our DFT code, RPBE DFPT Γ-point phonons, permittivity and Born charges with their ground state (20 atoms, 32 k-points, 512-point k-mesh for the field's response in a reduced basis): 19 min on 32 vCPUs (AMD EPYC)."]}}